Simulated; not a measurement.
{"formula": "YFe4Ga", "space_group": "F-43m", "property": "plasma frequency and Fermi velocity", "method": {"name": "r²SCAN", "program": "The DFT code and BoltzTraP2 26.3.1", "known_error": "In our tests on 28 metals, its plasma frequencies missed the measured ones by 13% in the median and were mostly too high, most of all in the magnets Fe and FeSn, at 1.7 and 2.6 times the measured."}, "notes": ["BoltzTraP2 interpolated the bands from 195 irreducible k-points. The sums over the Fermi surface are at 300 K, without spin–orbit coupling. The plasma frequency is Drude's, unscreened. All electrons are taken to have one mean free path λ, which isn't calculated. Correlations that make electrons heavier are left out.", "These are the figures of the magnetic order that is given, and can change much with that order.", "The remaining notes are on the crystal's structure and ground state.", "r²SCAN puts the magnetic metals Cr, Fe and Co too low in energy beside many of their compounds, so one that has been made can seem unstable, most of all where that element is among its competing phases.", "r²SCAN can give a metal moments that are too large, or that the real one lacks, and can choose the wrong order."], "structure": {"cell": {"a": 7.122}, "sites": [["Y", "4a", 0, 0, 0], ["Fe", "16e", 0.6247, 0.6247, 0.6247], ["Ga", "4c", 0.25, 0.25, 0.25]], "relaxed_in": "r²SCAN", "starting_structure": "a calculated one from the Alexandria database"}, "values": {"plasma_frequency_eV": 2.8, "rms_fermi_velocity_1e5_m_per_s": 2.65, "resistivity_times_mean_free_path_1e-16_ohm_m2": 20.4, "spin_polarisation_of_current_percent": 60}, "ground_state": {"method": "r²SCAN", "program": "dft", "energy_above_hull_meV_per_atom": 252, "magnetic_order": "ferromagnetic"}, "notes_on_the_results": {"notes": ["The mean plasma frequency is 2.50 eV for the majority spin and 1.26 eV for the minority spin, which add in squares. In these sums the two spins have 0.24 and 0.40 states per eV and atom, with root-mean-square velocities of 3.85 and 1.51 × 10⁵ m/s. With one relaxation time, the current's spin polarisation is 60%, in favour of the majority spin."]}, "run_times": {"this_property": ["r²SCAN single point with band energies, 2 runs (6 atoms, 1,024 k-points, spin-polarised): 28 s (bands at 35 k-points) and 38 s (bands at 84 k-points) on 4 vCPUs (Intel Xeon).", "r²SCAN single point with band energies, 3 runs (6 atoms, 1,024 k-points, spin-polarised): from 12 s (bands at 195 k-points) to 32 s (bands at 320 k-points) on 16 vCPUs (Intel Xeon), summing to 61 s.", "BoltzTraP2, band interpolation and Boltzmann transport, 3 runs (6 atoms): from 10 s (9 bands, 35 irreducible k-points) to 13 s (10 bands, 195 irreducible k-points) on 4 vCPUs (AMD EPYC), summing to 33 s.", "Together these used 23 vCPU-minutes."]}}